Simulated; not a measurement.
{"material": "amorphous Er₀.₅Ga₀.₅O₀.₉₁N₀.₃₉ on 4H-SiC", "family": "amorphous insulators on GaN and silicon carbide", "design": {"channel": "4H-SiC", "host": "Er", "guest": "Ga", "share": 0.5, "nitrogen": 0.3}, "what": "one cell of amorphous Er₀.₅Ga₀.₅O₀.₉₁N₀.₃₉", "formula": "Er25Ga25N20O45", "method": "Quenched from the melt with the learned potential PET-MAD, which also gave the vibrations, and relaxed with its cell in r²SCAN (our DFT code). The gap with vibrations is from one snapshot, so its difference from the gap at rest is noisy. A gap is at Γ. It passes over one filled level for every 20 anions, and up to as many empty ones that are spread over fewer than ten atoms. The optical permittivity is from r²SCAN in VASP.", "check_against_measurements": {"summary": "Barriers for holes were compared with 18 photoemission values from three groups, mostly of simple oxides on GaN. A change of insulator within one group's values was 0.63 eV off, against 1.03 eV for predicting no change, but among the metal oxides alone it was hardly better than predicting no change. Barriers for electrons failed the same check (1.6 eV off, no better than no change), and oxynitrides, the interface's own dipole and the other properties are unchecked.", "properties": {"barrier for holes": {"bar": "missed, with an error in a change of 0.63 eV, where 0.5 was allowed and predicting no change gives 1.03", "least_change_taken_as_resolved": "0.65 eV"}}, "failed": {"barrier for electrons": "an error in a change of 1.63 eV, against a bar of 0.50 and 1.60 for predicting no change"}}, "known_limit": "Against 12 measured cases on GaN and SiC, ten of this method's conduction edges were within about 0.8 eV, as often high as low. MgO's was about 3 eV too low, and that of an oxide of Al and Ti 1.5 eV too high. So a change in the barrier for electrons between insulators was no better than predicting none. Where our DFT code holds a lanthanide's 4f shell in the core, it uses pslibrary's PAW files with an added f projector. That projector was set by agreement with VASP, so a repeat in VASP isn't wholly independent.", "caveats": ["The learned potential treated Er as Y. DFT has Er with its 4f shell in the core, so the edges leave out any 4f levels.", "By our own rule, a cell is partly crystallised if its cations' strongest Bragg peak is over half a perfect crystal's. Glassy ones have 0.15 to 0.4 of it, and some lie between.", "The hybrid's gaps of these glasses can miss those of real films by about 2 eV either way. Silica's is 9.9 eV against a measured 8.9 (Afanas'ev and Stesmans, 2000), and MgO's barriers on GaN are 2.3 eV for holes and 0.1 for electrons, against a measured 1.2 and 2.8 (Supardan and colleagues, 2019)."], "quench_ps": 13.8, "partly_crystallised": false, "density_g_cm3": 7.564, "optical_permittivity_zz": 4.48, "gap_ev": {"r2scan": 2.468, "hse06": 3.335, "dielectric_dependent_pbe0": 3.838, "dielectric_dependent_pbe0_with_vibrations": 3.725}, "cations": {"Er": {"anions_around": 6.44, "median_bond_angstrom": 2.311}, "Ga": {"anions_around": 4.0, "median_bond_angstrom": 1.914}}, "largest_force_left_ev_angstrom": 0.058, "structure_from_learned_potential": {"lattice_angstrom": [[11.682, 0.0, 0.0], [0.0, 11.682, 0.0], [0.0, 0.0, 11.682]], "sites_fractional": [["O", 0.4149, 0.6853, 0.0296], ["O", 0.72, 0.819, 0.4758], ["O", 0.8357, 0.6033, 0.4586], ["N", 0.3968, 0.4084, 0.1626], ["Er", 0.0522, 0.9385, 0.5666], ["O", 0.9888, 0.1958, 0.4071], ["O", 0.893, 0.0243, 0.6907], ["Er", 0.5701, 0.1327, 0.7974], ["Ga", 0.7666, 0.3599, 0.9363], ["Er", 0.3517, 0.7823, 0.1924], ["N", 0.7062, 0.7893, 0.7191], ["Er", 0.072, 0.4734, 0.8195], ["Ga", 0.226, 0.4635, 0.5302], ["Ga", 0.6109, 0.9978, 0.1425], ["Er", 0.5838, 0.8013, 0.3511], ["O", 0.2364, 0.0774, 0.9957], ["Er", 0.8258, 0.0862, 0.0099], ["Ga", 0.152, 0.9455, 0.0079], ["Er", 0.2845, 0.5051, 0.0326], ["Er", 0.9926, 0.5914, 0.5679], ["O", 0.9421, 0.6576, 0.9978], ["N", 0.1, 0.5093, 0.4257], ["O", 0.0765, 0.4693, 0.013], ["O", 0.7076, 0.5219, 0.7092], ["Er", 0.068, 0.7488, 0.8809], ["Ga", 0.3772, 0.0672, 0.0768], ["O", 0.6931, 0.0108, 0.8816], ["N", 0.5514, 0.0023, 0.6386], ["O", 0.433, 0.5599, 0.688], ["N", 0.3543, 0.144, 0.2145], ["O", 0.2188, 0.3124, 0.033], ["Er", 0.7488, 0.9852, 0.5758], ["O", 0.0113, 0.7641, 0.5075], ["Ga", 0.207, 0.6064, 0.3453], ["Ga", 0.4182, 0.2684, 0.5436], ["O", 0.7496, 0.9444, 0.101], ["Ga", 0.3897, 0.0176, 0.6222], ["Ga", 0.0698, 0.4029, 0.3175], ["N", 0.8306, 0.285, 0.0569], ["O", 0.9665, 0.8936, 0.2487], ["O", 0.6344, 0.4738, 0.1934], ["N", 0.6951, 0.2867, 0.8054], ["O", 0.4064, 0.8933, 0.3483], ["N", 0.9883, 0.9118, 0.9816], ["Er", 0.7973, 0.5256, 0.2872], ["Ga", 0.9522, 0.0521, 0.3267], ["O", 0.7183, 0.7125, 0.2328], ["Ga", 0.0223, 0.5758, 0.1232], ["N", 0.3331, 0.5472, 0.4368], ["N", 0.2807, 0.8843, 0.6125], ["Ga", 0.6582, 0.2691, 0.4343], ["Ga", 0.8755, 0.2783, 0.4743], ["Er", 0.8, 0.6165, 0.8544], ["Ga", 0.2177, 0.2079, 0.6639], ["O", 0.9603, 0.44, 0.209], ["Ga", 0.3421, 0.8269, 0.4773], ["O", 0.8913, 0.9726, 0.4504], ["O", 0.9027, 0.1287, 0.1964], ["N", 0.2613, 0.3099, 0.546], ["O", 0.356, 0.1108, 0.4956], ["Er", 0.4845, 0.4737, 0.3184], ["Er", 0.6953, 0.655, 0.5734], ["O", 0.1959, 0.8802, 0.1463], ["Er", 0.5963, 0.6337, 0.0953], ["O", 0.968, 0.6315, 0.7583], ["O", 0.4763, 0.276, 0.6912], ["N", 0.3075, 0.0945, 0.7451], ["O", 0.2033, 0.6036, 0.8753], ["N", 0.5076, 0.2823, 0.4118], ["N", 0.7789, 0.328, 0.3463], ["O", 0.4152, 0.4006, 0.9181], ["Ga", 0.2911, 0.2877, 0.182], ["O", 0.7473, 0.1792, 0.5303], ["Er", 0.2971, 0.6767, 0.7342], ["Er", 0.3024, 0.2336, 0.8924], ["Er", 0.1815, 0.1724, 0.4095], ["Ga", 0.7897, 0.3832, 0.7088], ["N", 0.0789, 0.893, 0.7494], ["O", 0.2203, 0.7675, 0.3586], ["Er", 0.9693, 0.2014, 0.7133], ["Ga", 0.1208, 0.8754, 0.2821], ["O", 0.7102, 0.7419, 0.9735], ["Er", 0.5374, 0.3312, 0.0663], ["O", 0.6154, 0.9785, 0.3006], ["Er", 0.8785, 0.783, 0.3814], ["O", 0.1156, 1.0, 0.3774], ["O", 0.5879, 0.5424, 0.4685], ["O", 0.9655, 0.1342, 0.8879], ["Er", 0.5396, 0.4334, 0.7825], ["Ga", 0.7806, 0.2417, 0.2048], ["O", 0.6558, 0.4867, 0.9531], ["Er", 0.4686, 0.0855, 0.3457], ["O", 0.5044, 0.83, 0.8292], ["N", 0.4856, 0.7567, 0.5398], ["Ga", 0.6688, 0.8545, 0.864], ["O", 0.6397, 0.1651, 0.1494], ["O", 0.1395, 0.2942, 0.7792], ["Ga", 0.4515, 0.5991, 0.5326], ["O", 0.1865, 0.6008, 0.1832], ["Ga", 0.2308, 0.9471, 0.7678], ["O", 0.1718, 0.5532, 0.6535], ["O", 0.4654, 0.167, 0.9654], ["O", 0.099, 0.1267, 0.5981], ["Er", 0.0328, 0.2958, 0.0887], ["Ga", 0.5514, 0.8407, 0.6682], ["Er", 0.8625, 0.7986, 0.1035], ["N", 0.4653, 0.9284, 0.0842], ["N", 0.1466, 0.2842, 0.2552], ["O", 0.8825, 0.4317, 0.8466], ["Ga", 0.4091, 0.8345, 0.9546], ["O", 0.4838, 0.666, 0.2552], ["N", 0.2562, 0.8488, 0.8986], ["N", 0.913, 0.3641, 0.608], ["O", 0.9385, 0.6619, 0.2304], ["Ga", 0.9727, 0.98, 0.8301]]}, "structure_after_r2scan": {"lattice_angstrom": [[11.383, -0.27, -0.399], [-0.27, 11.486, -0.109], [-0.399, -0.109, 11.648]], "sites_fractional": [["O", 0.4068, 0.6886, 0.0348], ["O", 0.7259, 0.8194, 0.5052], ["O", 0.8468, 0.6155, 0.4516], ["N", 0.4113, 0.4214, 0.1558], ["Er", 0.0647, 0.9487, 0.556], ["O", 0.0134, 0.2233, 0.3973], ["O", 0.8502, 0.0321, 0.7196], ["Er", 0.5831, 0.1258, 0.8072], ["Ga", 0.7724, 0.3417, 0.9293], ["Er", 0.34, 0.7808, 0.1944], ["N", 0.6998, 0.765, 0.7453], ["Er", 0.0687, 0.4711, 0.7901], ["Ga", 0.2197, 0.4525, 0.5159], ["Ga", 0.6217, 0.9856, 0.1767], ["Er", 0.5687, 0.784, 0.3857], ["O", 0.2391, 0.0819, 0.9972], ["Er", 0.8304, 0.0782, 0.015], ["Ga", 0.1449, 0.9489, 0.0083], ["Er", 0.2907, 0.5095, 0.0174], ["Er", 0.0168, 0.6168, 0.5459], ["O", 0.9456, 0.6615, 0.986], ["N", 0.0876, 0.4978, 0.4076], ["O", 0.0883, 0.4776, 0.9917], ["O", 0.701, 0.5093, 0.7046], ["Er", 0.0707, 0.7358, 0.867], ["Ga", 0.3853, 0.0759, 0.0852], ["O", 0.6819, 0.9961, 0.9002], ["N", 0.5533, 0.9995, 0.6485], ["O", 0.4356, 0.5493, 0.6855], ["N", 0.3547, 0.1485, 0.227], ["O", 0.2309, 0.3155, 0.0191], ["Er", 0.7417, 0.0054, 0.5611], ["O", 0.0243, 0.7834, 0.4689], ["Ga", 0.2064, 0.5876, 0.3308], ["Ga", 0.4206, 0.2658, 0.5504], ["O", 0.7538, 0.9426, 0.118], ["Ga", 0.3847, 0.0193, 0.6271], ["Ga", 0.0476, 0.3689, 0.3089], ["N", 0.7416, 0.2549, 0.0537], ["O", 0.9564, 0.9016, 0.2483], ["O", 0.6453, 0.4841, 0.1948], ["N", 0.7215, 0.2638, 0.7858], ["O", 0.406, 0.8925, 0.3553], ["N", 0.9736, 0.9195, 0.97], ["Er", 0.8195, 0.5317, 0.2801], ["Ga", 0.958, 0.0616, 0.3237], ["O", 0.7251, 0.7181, 0.2446], ["Ga", 0.0299, 0.5728, 0.1094], ["N", 0.3359, 0.5285, 0.4251], ["N", 0.2645, 0.8879, 0.6091], ["Ga", 0.6714, 0.2856, 0.4281], ["Ga", 0.9015, 0.2851, 0.4868], ["Er", 0.791, 0.6073, 0.8635], ["Ga", 0.1915, 0.2076, 0.6539], ["O", 0.9564, 0.4321, 0.1788], ["Ga", 0.3266, 0.8272, 0.4774], ["O", 0.8917, 0.9896, 0.4487], ["O", 0.9026, 0.1406, 0.196], ["N", 0.2564, 0.2977, 0.5376], ["O", 0.3732, 0.108, 0.4918], ["Er", 0.4938, 0.4745, 0.321], ["Er", 0.7337, 0.6509, 0.5889], ["O", 0.1786, 0.8761, 0.1494], ["Er", 0.5904, 0.643, 0.1155], ["O", 0.9552, 0.6276, 0.7324], ["O", 0.4707, 0.2631, 0.7059], ["N", 0.2887, 0.0938, 0.7362], ["O", 0.209, 0.6071, 0.8544], ["N", 0.5155, 0.3007, 0.4281], ["N", 0.8003, 0.3409, 0.3504], ["O", 0.4205, 0.4064, 0.9129], ["Ga", 0.3034, 0.2966, 0.1724], ["O", 0.7607, 0.1894, 0.5233], ["Er", 0.3186, 0.6827, 0.7292], ["Er", 0.3102, 0.2332, 0.8835], ["Er", 0.2163, 0.1736, 0.3715], ["Ga", 0.7959, 0.3843, 0.7024], ["N", 0.056, 0.8763, 0.7321], ["O", 0.219, 0.756, 0.3539], ["Er", 0.9459, 0.2028, 0.7482], ["Ga", 0.1094, 0.8636, 0.2893], ["O", 0.7056, 0.7288, 0.9899], ["Er", 0.5529, 0.3466, 0.058], ["O", 0.6317, 0.9547, 0.3364], ["Er", 0.8561, 0.8022, 0.3761], ["O", 0.1214, 0.0078, 0.3741], ["O", 0.5958, 0.5849, 0.4671], ["O", 0.9652, 0.1832, 0.9299], ["Er", 0.5388, 0.4282, 0.7789], ["Ga", 0.774, 0.2406, 0.2125], ["O", 0.6622, 0.4736, 0.9409], ["Er", 0.4868, 0.0836, 0.3498], ["O", 0.4845, 0.8106, 0.8316], ["N", 0.4582, 0.7557, 0.5558], ["Ga", 0.6564, 0.838, 0.8813], ["O", 0.6274, 0.1516, 0.2298], ["O", 0.143, 0.299, 0.7787], ["Ga", 0.4511, 0.5941, 0.5341], ["O", 0.1978, 0.6043, 0.1703], ["Ga", 0.2153, 0.9446, 0.7672], ["O", 0.1834, 0.5601, 0.6342], ["O", 0.4729, 0.1727, 0.974], ["O", 0.05, 0.1283, 0.6188], ["Er", 0.0509, 0.3031, 0.0597], ["Ga", 0.5592, 0.8351, 0.673], ["Er", 0.8681, 0.7971, 0.1003], ["N", 0.464, 0.9308, 0.1002], ["N", 0.1555, 0.2897, 0.2335], ["O", 0.8868, 0.4327, 0.8555], ["Ga", 0.4024, 0.8379, 0.963], ["O", 0.479, 0.6688, 0.2592], ["N", 0.2441, 0.8546, 0.9024], ["N", 0.933, 0.3722, 0.6247], ["O", 0.9519, 0.6647, 0.2157], ["Ga", 0.94, 0.9409, 0.8114]]}, "run_times": ["r²SCAN and HSE06 on the channel's crystal in our DFT code (8 atoms): 8 s on 16 vCPUs (Intel Xeon).", "melt, quench and vibrations of the glass with PET-MAD, 6 runs (115 atoms): 1,894 to 1,980 s each on 4 vCPUs (AMD EPYC).", "r²SCAN relaxation of the glass in our DFT code, 6 runs (115 atoms): 188 to 830 s each on 16 vCPUs (AMD EPYC, Intel Xeon).", "levels of the glass in our DFT code, once with HSE06 and twice with dielectric-dependent PBE0, 6 runs (115 atoms): 333 to 628 s each on 16 vCPUs (AMD EPYC, Intel Xeon).", "melt and quench of the insulator on the channel with PET-MAD, 10 runs (289 atoms): 849 to 2,243 s each on 16 vCPUs (AMD EPYC, Intel Xeon).", "r²SCAN relaxation of the stack in our DFT code, 10 runs (385 atoms): 232 to 567 s each on 16 vCPUs (AMD EPYC, Intel Xeon)."]}